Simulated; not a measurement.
{"formula": "RuCuZn6", "space_group": "Cmmm", "property": "relaxed structure and formation energy", "method": {"name": "r²SCAN", "program": "dft", "known_error": "On alloys and other crystals with few anions or none in our tests, it missed measured formation enthalpies by 0.05 eV per atom and volumes by 1.5% on average. Its competing phases and elements may have used any of our builds. Put on one zero, their energies agreed within 0.13 meV per atom in nine of ten, but about one magnetic run in fifty ended in another state."}, "notes": ["A learned potential took the relaxation's first steps, and DFT finished it. No distortion of lower symmetry was looked for, except any that an order of spins or orbitals brings, so the crystal may be unstable against one.", "The hull is built from a list of measured and predicted phases of these elements, in the same method. Most of those were relaxed by a learned potential and then loosely by DFT, which in a few left the potential's cell as it was.", "In our tests the cohesive energies of 22 transition metals missed by 0.4 eV per atom on average, and a compound carries its elements' errors in proportion.", "The states at the Fermi level are averaged over about 0.1 eV.", "A label such as Zn1 counts that element's sites, in the structure's order.", "The formation energy is relative to hcp Ru, fcc Cu and hcp Zn.", "Our list of phases has no other structure of this formula, so none was compared."], "values": {"formation_energy_eV_per_atom": -0.087, "energy_above_hull_meV_per_atom": 67, "cohesive_energy_eV_per_atom": 2.46, "band_gap_eV": 0.0, "states_at_fermi_level_per_eV_per_atom": 0.38, "unenhanced_sommerfeld_coefficient_mJ_per_K2_per_mol_of_atoms": 0.9, "density_g_per_cm3": 8.62, "volume_Å3_per_atom": 13.41, "magnetic_order": "none", "dimensions_of_bonding": 3, "is_polar": false, "nearest_neighbours_Å": {"Cu–Zn": 2.47, "Zn–Zn": 2.56, "Ru–Zn": 2.62}, "neighbours": {"Ru": "12 Zn (4 at 2.62, 4 at 2.70 and 4 at 2.71 Å) [cuboctahedron]", "Cu": "8 Zn (4 at 2.47 and 4 at 2.62 Å) [cube]", "Zn1": "8 Zn (4 at 2.60 and 4 at 2.88 Å), 2 Ru at 2.62 Å and 2 Cu at 2.62 Å", "Zn2": "2 Cu at 2.47 Å, 9 Zn at 2.56 to 2.88 Å and 2 Ru at 2.71 Å", "Zn3": "8 Zn (2 at 2.56, 4 at 2.60 and 2 at 2.71 Å) and 2 Ru at 2.70 Å"}, "shortest_distances_of_other_pairs_Å": {"Ru–Cu": 3.25}, "lowest_mixture_of_other_formulas": [{"formula": "RuZn6", "space_group": "Fm-3m", "share_of_atoms": 0.408, "formation_energy_eV_per_atom": -0.162, "structure_is_from": "OQMD"}, {"formula": "Cu5Zn8", "space_group": "I-43m", "share_of_atoms": 0.325, "formation_energy_eV_per_atom": -0.126, "structure_is_from": "the Materials Project"}, {"formula": "RuZn3", "space_group": "I4/mmm", "share_of_atoms": 0.267, "formation_energy_eV_per_atom": -0.175, "structure_is_from": "the Materials Project"}], "energy_above_that_mixture_meV_per_atom": 67}, "structure": {"cell": {"a": 6.493, "b": 8.201, "c": 4.028}, "sites": [["Ru", "2a", 0, 0, 0], ["Cu", "2b", 0.5, 0, 0], ["Zn", "4e", 0.25, 0.25, 0], ["Zn", "4h", 0.2793, 0, 0.5], ["Zn", "4j", 0, 0.2194, 0.5]], "relaxed_in": "r²SCAN", "before_relaxation": {"source": "a calculated one from the Alexandria database", "space_group": "Cmmm", "cell": {"a": 6.603, "b": 8.312, "c": 4.096}, "sites": [["Ru", "2a", 0, 0, 0], ["Cu", "2b", 0.5, 0, 0], ["Zn", "4e", 0.25, 0.25, 0], ["Zn", "4h", 0.279, 0, 0.5], ["Zn", "4j", 0, 0.2181, 0.5]]}}, "notes_on_the_results": {"notes": ["No lower state came from starting with parallel or opposed spins. The first, coarse run had moments, which died in the relaxation."]}, "run_times": {"relaxation_and_ground_state": ["The learned potential PET-MAD, first guess at the structure, which DFT may not use (8 atoms): 16 s on 4 vCPUs (AMD EPYC).", "r²SCAN single point, 9 runs (8 atoms): from 8 s (288 k-points, light settings) to 22 s (768 k-points) on 4 vCPUs (AMD EPYC), summing to 1.9 min.", "r²SCAN single point, 5 runs (16 atoms, spin-polarised, light settings): from 10 s (144 k-points) to 14 s (192 k-points) on 16 vCPUs (AMD EPYC), summing to 61 s.", "r²SCAN relaxation, 3 runs (8 atoms): from 13 s to 15 s (both of those: 336 k-points, spin-polarised, 7 steps) on 16 vCPUs (AMD EPYC), summing to 42 s.", "r²SCAN single point with band energies (8 atoms, 432 k-points, bands at 346 k-points): 13 s on 16 vCPUs (AMD EPYC).", "Together these used 40 vCPU-minutes."]}}